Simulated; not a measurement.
{"formula": "Ni4Cu3Ga2", "space_group": "P-3m1", "property": "Bader charges", "method": {"name": "r²SCAN, with Bader's analysis of the density", "program": "our DFT code", "known_error": "In our tests on over 100 crystals, our DFT code's and VASP's mean charges of an element differed by 0.01 e in the median, and by about 0.3 e at most, in perchlorates, where our DFT code's match a calculation with all the electrons."}, "notes": ["A Bader charge is not an oxidation state: in a salt it's usually smaller, and in an alloy it also counts how the atoms share the space.", "Our own script averages the atoms' charges, and gives any maximum of the density on a bond between two like atoms of a non-metal or metalloid to those atoms.", "Electrons between the atoms, as in an electride, count as an atom's unless the density has a maximum there."], "structure": {"cell": {"a": 3.986, "c": 7.43}, "sites": [["Ni", "2c", 0, 0, 0.3277], ["Ni", "2d", "1/3", "2/3", 0.1105], ["Cu", "1a", 0, 0, 0], ["Cu", "2d", "1/3", "2/3", 0.4487], ["Ga", "2d", "1/3", "2/3", 0.7804]], "relaxed_in": "r²SCAN", "starting_structure": "a calculated one from the Alexandria database"}, "values": {"mean_charges_e": {"Ni": -0.18, "Cu": 0.0, "Ga": 0.37}, "mean_basin_volumes_Å3": {"Ni": 11.5, "Cu": 11.0, "Ga": 11.5}}, "ground_state": {"method": "r²SCAN", "program": "our DFT code", "energy_above_hull_meV_per_atom": 40, "magnetic_order": "none"}, "notes_on_the_results": {"notes": ["The remaining notes are on the crystal's structure and ground state.", "The crystal's relaxation began in space group C2/m with 9 atoms in the primitive cell, and ended within 0.03 Å of the higher symmetry of space group P-3m1."]}, "run_times": {"this_property": ["Our DFT code, r²SCAN single point with Bader charges (9 atoms, 980 k-points): 27 s on 16 vCPUs (AMD EPYC)."]}}